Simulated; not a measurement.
{"formula": "LiRhO2", "space_group": "R-3m", "property": "surface energy and band edges", "of": {"face": "(1 0 -1 7)", "termination": "half a plane of Li, with O at 0.47 Å beneath it as cut"}, "method": {"name": "r²SCAN on a slab, with HSE06 for the band edges that are marked so", "program": "dft", "known_error": "In our tests on ten faces, ionisation energies were on average 0.4 eV off in HSE06 and 0.8 in r²SCAN, and up to 1.1 and 1.7 too low (MgO), and seven faces' affinities 0.3 and 0.4 eV off on average, and up to 0.9 and 1.2; the surface energy is untested."}, "notes": ["The band edges are the crystal's own, and leave out the face's states in the gap.", "The cut leaves half of one plane on each side, and a face that ends in a whole plane can have very different values.", "The cut breaks 21.3 Li–O (2.16 Å) and 8.5 Rh–O (2.06 Å) bonds per nm², for the two new faces together.", "The slab is bare and stoichiometric. A learned potential (PET-OMat) chose its cut and starting positions, from which r²SCAN relaxed it, with its middle held. A reconstruction may have been missed.", "The remaining notes are on the crystal's structure and ground state.", "In our tests on compounds of Rh, Ir, Pd, Pt or Au with oxygen or a halogen, the gap in r²SCAN was typically 30 to 50% narrower than HSE06's, which may itself be too wide."], "values": {"surface_energy_J_per_m2": 1.28, "ionisation_energy_eV": 4.19, "electron_affinity_eV": 2.34, "ionisation_energy_hse06_eV": 5.03, "electron_affinity_hse06_eV": 1.67, "gap_at_face_eV": 1.07, "filled_surface_states_above_valence_top_eV": 0.21, "empty_surface_states_below_conduction_bottom_eV": 0.57, "tensile_surface_stress_averaged_over_directions_N_per_m": 0.9, "outer_atoms_move_out_from_slab_middle_A": {"Li": -0.21}}, "structure": {"cell": {"a": 3.04, "c": 14.09}, "sites": [["Li", "3a", 0, 0, 0], ["Rh", "3b", 0, 0, 0.5], ["O", "6c", 0, 0, 0.2434]], "relaxed_in": "r²SCAN", "starting_structure": "a calculated one from the Materials Project", "slab": {"atoms": 88, "thickness_A": 17.6, "surface_cell": {"a": 6.08, "b": 7.88, "gamma": 101.1}}}, "ground_state": {"method": "r²SCAN", "program": "dft", "energy_above_hull_meV_per_atom": 0, "magnetic_order": "none"}, "run_times": {"this_property": ["The learned potential PET-OMat, first guess at the structure, which DFT may not use (4 atoms): 16 s on 4 vCPUs (AMD EPYC).", "The learned potential PET-OMat, screening and relaxations of candidate slabs, 3 runs (at most 128 atoms): from 28 s (1 face) to 3.6 min (12 faces) on 16 vCPUs, summing to 5.5 min.", "r²SCAN relaxation in a fixed cell (24 atoms, 24 k-points, cell with vacuum, 5 steps): 28 s on 4 vCPUs (Intel Xeon Platinum 8259CL).", "r²SCAN single point, 2 runs: 6 s (8 atoms, 168 k-points) and 28 s (24 atoms, 28 k-points, cell with vacuum) on 4 vCPUs (Intel Xeon).", "r²SCAN relaxation in a fixed cell, 5 runs (cell with vacuum): from 7 s (28 atoms, 18 k-points, 6 steps) to 29 s (88 atoms, 9 k-points, 5 steps) on 16 vCPUs (AMD EPYC), summing to 83 s.", "r²SCAN single point, 8 runs: from 7 s (56 atoms, 4 k-points, cell with vacuum) to 1.7 min (44 atoms, 126 k-points, cell with vacuum) on 16 vCPUs, summing to 3.7 min.", "r²SCAN single point, 6 runs: from 6 s (4 atoms, 336 k-points) to 21 s (28 atoms, 28 k-points, cell with vacuum) on 4 vCPUs (Intel Xeon), summing to 67 s.", "r²SCAN single point with band energies, 3 runs (cell with vacuum): from 19 s (40 atoms, 28 k-points, bands at 37 k-points) to 69 s (88 atoms, 12 k-points, bands at 20 k-points) on 16 vCPUs, summing to 1.9 min.", "r²SCAN single point with band energies, 2 runs (4 atoms, bands at 1 k-point): 4 s (256 k-points) and 4 s (196 k-points) on 4 vCPUs (Intel Xeon).", "HSE06 single point with band energies (4 atoms, 256 k-points, bands at 4 k-points): 9 s on 16 vCPUs (AMD EPYC).", "HSE06 single point, 3 runs (cell with vacuum): from 15 s (24 atoms, 12 k-points) to 49 s (56 atoms, 4 k-points) on 16 vCPUs (AMD EPYC), summing to 89 s.", "Together these used 3.9 vCPU-hours.", "These runs were for 4 cuts of its faces together."]}}